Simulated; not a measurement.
{"formula": "Sc2Pd3Zn", "space_group": "P-3m1", "property": "Bader charges", "method": {"name": "r²SCAN, with Bader's analysis of the density", "program": "our DFT code", "known_error": "In our tests on over 100 crystals, our DFT code's and VASP's mean charges of an element differed by 0.01 e in the median, and by about 0.3 e at most, in perchlorates, where our DFT code's match a calculation with all the electrons."}, "notes": ["Sites are numbered by element in the order of the structure's list, and are given only where an element's atoms differ by 0.05 e or more.", "A Bader charge is not an oxidation state: in a salt it's usually smaller, and in an alloy it also counts how the atoms share the space.", "Our own script averages the atoms' charges, and gives any maximum of the density on a bond between two like atoms of a non-metal or metalloid to those atoms.", "Electrons between the atoms, as in an electride, count as an atom's unless the density has a maximum there."], "structure": {"cell": {"a": 4.548, "c": 11.04}, "sites": [["Sc", "1a", 0, 0, 0], ["Sc", "1b", 0, 0, 0.5], ["Sc", "2d", "1/3", "2/3", 0.1819], ["Pd", "2c", 0, 0, 0.253], ["Pd", "2d", "1/3", "2/3", 0.4254], ["Pd", "2d", "1/3", "2/3", 0.9163], ["Zn", "2d", "1/3", "2/3", 0.6675]], "relaxed_in": "r²SCAN", "starting_structure": "a calculated one from the Alexandria database"}, "values": {"mean_charges_e": {"Sc": 1.62, "Pd": -1.14, "Zn": 0.18}, "charges_of_unlike_sites_e": {"Pd1": -1.15, "Pd2": -0.93, "Pd3": -1.35}, "mean_basin_volumes_Å3": {"Sc": 10.3, "Pd": 21.5, "Zn": 13.8}}, "ground_state": {"method": "r²SCAN", "program": "our DFT code", "energy_above_hull_meV_per_atom": 19, "magnetic_order": "none"}, "run_times": {"this_property": ["Our DFT code, r²SCAN single point with Bader charges (12 atoms, 605 k-points): 33 s on 4 vCPUs (AMD EPYC)."]}}